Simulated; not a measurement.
{"formula": "Ta3V3Pt2", "space_group": "Pmm2", "property": "electric field gradients and quadrupole couplings", "method": {"name": "r²SCAN", "program": "dft", "known_error": "These runs use the DFT code's usual PAW data, as the ground state did."}, "notes": ["The gradients are for atoms at rest. Vzz is the tensor's principal value of largest size. A coupling is the size of eQVzz/h, for the isotope's tabulated quadrupole moment Q (Stone, IAEA, INDC(NDS)-0833, 2021). A site's number counts its element's sites in the structure's order.", "Spin–orbit coupling is left out, which can move the gradients at and beside Ta and Pt. In our tests it moved some heavy elements' by next to nothing, and Bi's in Bi₂Se₃ by over half.", "The remaining notes are on the crystal's structure and ground state.", "r²SCAN can give a metal moments that are too large, or that the real one lacks, and can choose the wrong order."], "caution": "Some of these results are doubtful; see the notes after them.", "values": {"sites": {"Ta1": {"Vzz_1e21_V_per_m2": -14.2, "asymmetry": 0.88, "isotope": "181Ta", "quadrupole_coupling_size_MHz": 1092, "highest_NQR_line_MHz": 214}, "Ta2": {"Vzz_1e21_V_per_m2": 16.3, "asymmetry": 0.33, "isotope": "181Ta", "quadrupole_coupling_size_MHz": 1247, "highest_NQR_line_MHz": 264}, "V1": {"Vzz_1e21_V_per_m2": 1.72, "asymmetry": 0.25, "isotope": "51V", "quadrupole_coupling_size_MHz": 2.16, "highest_NQR_line_MHz": 0.459}, "V2": {"Vzz_1e21_V_per_m2": -1.36, "asymmetry": 0.6, "isotope": "51V", "quadrupole_coupling_size_MHz": 1.72, "highest_NQR_line_MHz": 0.354}, "Pt1": {"Vzz_1e21_V_per_m2": 4.25, "asymmetry": 0.55, "Vzz_axis": "along c"}, "Pt2": {"Vzz_1e21_V_per_m2": -8.56, "asymmetry": 0.17, "Vzz_axis": "along c"}}}, "structure": {"cell": {"a": 4.968, "b": 5.086, "c": 4.986}, "sites": [["Ta", "1a", 0, 0, 0], ["Ta", "2h", 0.5, 0.2497, 0.263], ["V", "1a", 0, 0, 0.4976], ["V", "2f", 0.2503, 0.5, 0.7503], ["Pt", "1b", 0, 0.5, 0.2533], ["Pt", "1c", 0.5, 0, 0.7575]], "relaxed_in": "r²SCAN", "starting_structure": "a calculated one from the Open Quantum Materials Database"}, "ground_state": {"method": "r²SCAN", "program": "dft", "energy_above_hull_meV_per_atom": 20, "magnetic_order": "ferrimagnetic", "kind_of_order_is_decided_in_this_method": false}, "notes_on_the_results": {"notes": ["By Löwdin's projections in the DFT code, Pt1's d orbitals hold 8.76 electrons, and dxy + dx²−y² − (dxz + dyz)/2 − dz² is −0.03, with z along the axis of Vzz; Pt2's d orbitals hold 8.76 electrons, and dxy + dx²−y² − (dxz + dyz)/2 − dz² is +0.01, with z along the axis of Vzz. These counts move charge from anions to cations, so they compare only between sites with like neighbours, and to about 0.03 electron. A positive imbalance makes Vzz more positive, but uneven p orbitals, which aren't counted, often outweigh it.", "The gradient at Pt1 and Pt2 is what is left of large parts that cancel.", "At Ta1, Ta2, V1 and V2, a coarser mesh of k-points may change the gradient by up to a quarter, or by 0.04 × 10²¹ V/m² where it is small.", "We haven't compared a gradient at Pt1 and Pt2 with measurement, so the known error doesn't cover it.", "The gradients are those of the magnetic state, whose order, uneven filling of the orbitals or slight distortion can give a site a gradient or an asymmetry that the structure's symmetry forbids. Where it makes a site's atoms differ, the largest is given. Vzz runs from −1.36 to −1.30 at V2. An NQR line leaves out the hyperfine field of that order, which would split it.", "Where the asymmetry is near 1, Vzz's sign and axis say little.", "The remaining notes are on the crystal's structure and ground state.", "The magnetic order is undecided, since most of the net moment is that of V spins, alone or in chains or layers, on which the other spins' couplings largely cancel, and no order was obtained that differs only in that these alternate."]}, "run_times": {"this_property": ["r²SCAN single point with electric field gradients (8 atoms, 3,168 k-points, spin-polarised): 6.0 min on 16 vCPUs (Intel Xeon).", "r²SCAN single point with electric field gradients on a coarser k-mesh as a check (8 atoms, 1,458 k-points, spin-polarised): 4.0 min on 16 vCPUs (Intel Xeon).", "r²SCAN single point (8 atoms, 686 k-points, spin-polarised): 2.6 min on 16 vCPUs (Intel Xeon).", "Together these used 3.4 vCPU-hours."]}}